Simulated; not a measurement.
{"formula": "BaZr4(PO4)6", "space_group": "R-3", "property": "point defect", "of": {"defect": "Cl on O's site", "site": ["O", "18f", 0.0733, 0.223, 0.7002]}, "method": {"name": "r²SCAN supercell at one k-point, searched from several starting structures in PBEsol, relaxed in VASP, given its energies by single points in our DFT code, corrected for its size, and set against HSE06's band edges", "program": "VASP 6.6.1 for the supercells' structures, with our DFT code for their energies, our DFT code for the band edges and the permittivity, and pydefect 0.10.1 for the correction", "known_error": "Twenty donors' levels were 0.15 eV from measured ones on average, but the seven deeper than 0.1 eV were 0.4 off and the worst 1.4; formation energies were 0.5 eV off for Schottky and Frenkel pairs, nearly all in halides, and a like calculation of neutral oxygen vacancies was 0.8 eV off. All those tests but the oxygen vacancies' had VASP's energies for the supercells, and not our DFT code's. The cells weren't relaxed again in our DFT code, which would usually change the energies only slightly. A capture's relaxation and emission peak are more sensitive to that."}, "notes": ["The remaining notes are on the crystal's structure and ground state.", "The gap in r²SCAN is typically 20 to 30% too narrow, by our tests."], "caution": "Some of these results are doubtful; see the notes after them.", "structure": {"cell": {"a": 8.673, "c": 24.121}, "sites": [["Ba", "3a", 0, 0, 0], ["Zr", "6c", 0, 0, 0.1509], ["Zr", "6c", 0, 0, 0.3522], ["P", "18f", 0.0049, 0.2885, 0.7483], ["O", "18f", -0.0201, 0.1818, 0.8013], ["O", "18f", -0.0047, 0.8129, 0.9073], ["O", "18f", 0.0733, 0.223, 0.7002], ["O", "18f", 0.0573, 0.2194, 0.3989]], "relaxed_in": "r²SCAN", "starting_structure": "a measured one from the Crystallography Open Database"}, "values": {"host_band_gap_eV": 6.43, "stable_charges": [1, -1], "transition_levels": [{"charges": "+1/-1", "above_valence_band_eV": 4.17, "below_conduction_band_eV": 2.26}], "formation_energy_with_fermi_level_at_valence_band_top_eV": {"+1": -2.22, "0": 2.31, "-1": 6.12}, "formation_energy_with_fermi_level_in_mid_gap_eV": 1.0, "growth_for_these_energies": {"favours_the_defect": "most", "chemical_potentials_from_elements_at_0_K_eV": {"Cl": -1.7, "O": -3.41}, "in_equilibrium_with": ["elemental P", "solid ZrP₂O₇ (structure by analogy)", "solid Zr₂O(PO₄)₂ from the Materials Project", "solid BaCl₂ from the Materials Project"]}, "capture_of_a_carrier": {"charge_before": -1, "captures": "hole", "zero_phonon_line_eV": 3.82, "relaxation_energy_eV": 1.65, "mean_phonon_energy_meV": 81, "huang_rhys_factor": 20.4, "classical_barrier_to_nonradiative_capture_eV": 0.72, "emission_peak_if_radiative_eV": 2.17, "emission_width_at_300_K_eV": 0.9}}, "ground_state": {"method": "r²SCAN", "program": "our DFT code", "energy_above_hull_meV_per_atom": 0, "magnetic_order": "none"}, "notes_on_the_results": {"notes": ["Charges from +1 to −1 were calculated, in a supercell of 105 atoms whose images lie 9.5 Å apart. There, at one mean-value k-point, away from Γ, VASP relaxed 13 defect structures with PBEsol, and then, with r²SCAN, the best at each charge that the defect held. A relaxation stops, often at its first step in the second functional, once it is predicted to gain under 4 meV more in the first or 8 meV in the second, and that gain is counted. One that runs out of steps may have up to 50 meV left. The size correction (after Kumagai and Oba) uses a static permittivity of 9.3 to 12.1 by axis. Of three sites it is on the one that is lowest at a charge of +1, by 0.01 and 0.14 eV in PBEsol. Its other charges were started only there, and on another site its levels may differ. Of the four sites that O has, only three were calculated.", "Aligned by the mean electrostatic potential, HSE06's valence-band top lies 0.82 eV below r²SCAN's, and its conduction-band bottom 0.37 eV above r²SCAN's, whose gap is 5.24 eV with the supercell's settings. Unless it is said below, a deep level stays put while those edges move, so its depth changes by that edge's shift.", "The formation energies and levels are from single points in our DFT code with r²SCAN, at the same k-point, on the structures that VASP relaxed: the perfect cell's and the defect's at charges of +1, 0 and −1. The elements' energies are our DFT code's too, as the chemical potentials are. The structures, the spins, the orbitals that decide which states count and the relaxation that follows a capture are VASP's. So are r²SCAN's own gap and band edges above, and the energy by which the perfect crystal traps a carrier, which therefore compares only roughly with the energies here.", "The level (+1/−1) takes more than one electron at once (negative U), and there the charge 0 lies 0.35 eV higher.", "At a charge of +1, it has 1 P at 2.10 Å and 1 Zr at 2.72 Å, where O had 1 P at 1.54 Å and 1 Zr at 2.12 Å, and lies 0.6 Å off the site. At a charge of −1, it has 1 Zr at 2.45 Å, 2 O at 2.90 to 2.97 Å and 1 Ba at 3.00 Å, where O had 1 P at 1.54 Å, 1 Zr at 2.12 Å and 2 O at 2.48 to 2.88 Å (of which 1 P is now 3.37 Å away), and lies 0.6 Å off the site, and one P atom has moved 1.6 Å away from the defect's site.", "At a charge of −1 the defect can capture a hole from the valence-band top, which frees 3.82 eV. The atoms then move, by 3.2 amu^½ Å in mass-weighted distance, and give 1.65 eV to phonons, so the emission peaks at 2.17 eV. Of that relaxation, 0.37 eV is the correction for the cell's size, mostly for the ions' polarisation beyond it. The motion and its forces are only those within the cell. By the forces that set off that motion, the phonons' mean energy is 81 meV, and so the Huang–Rhys factor is 20. That makes the band 0.86 eV wide at half its height in the cold, and 0.90 eV at 300 K. The two states' parabolas cross 0.72 eV up, which is the classical barrier to capture without light. Any error in HSE06's gap passes into these energies. This capture is at the level (0/−1), 3.82 eV above the valence-band top and 2.61 eV below the conduction-band bottom. That isn't among the levels above, since the state at a charge of 0 misses being stable by 0.35 eV where it comes nearest. In that state, with one unpaired electron and 45% of the atoms' spin on one P, it has 1 Zr at 2.46 Å, 2 O at 2.90 to 2.94 Å and 1 Ba at 3.10 Å, where O had 1 P at 1.54 Å, 1 Zr at 2.12 Å and 2 O at 2.48 to 2.88 Å (of which 1 P is now 3.10 Å away), and lies 0.6 Å off the site, and one P atom has moved 1.3 Å away from the defect's site. Stiff modes rule the phonons' mean energy, so the Huang–Rhys factor is a lower bound. The hole is taken from its band's edge, though by this method it first traps itself in this crystal, by 1.08 eV, which would lower the zero-phonon line by as much. In our tests in GaN, this method's emission peaks were 0.15 to 0.9 eV too low.", "Cl₂ and O₂ are taken as no richer than at 1000 K and 1 bar, and all else is at 0 K. With the Fermi level less than 2.22 eV above the valence-band top, or less than 0.31 eV below the conduction-band bottom, its energy is below zero, so it would form until it had pushed the Fermi level back. The supercell's shape and volume were held, and the strain around this Cl reaches its images, so the formation energies may be too high or too low.", "Only the nearest neighbours are listed, so longer bonds may be left out. HSE06 often makes so wide a gap too narrow, by a few tenths of an eV or, in the widest, by over 2 eV, so levels may lie further from one edge or both than is given, and one just inside the true gap may be missed. The edges' error also passes into the formation energies of charged states, and of those with a shallow or localised carrier."]}, "run_times": {"this_property": ["Our DFT code, r²SCAN single point (35 atoms, 25 k-points): 15 s on 4 vCPUs (AMD EPYC).", "Our DFT code, HSE06 single point with band energies (35 atoms, 16 k-points, bands at 2 k-points): 2.0 min on 16 vCPUs (AMD EPYC).", "Our DFT code, r²SCAN single point with band energies (35 atoms, 50 k-points, bands at 4 k-points): 12 s on 16 vCPUs (AMD EPYC).", "Our DFT code, r²SCAN DFPT Γ-point phonons, permittivity and Born charges with their ground state (35 atoms, 25 k-points, further k-points of its own for the field's response): 83 s on 16 vCPUs (AMD EPYC).", "pydefect, finite-size charge corrections, 13 runs: 2 to 6 s each on 4 vCPUs (Intel Xeon), summing to 53 s.", "Our DFT code, r²SCAN single point, 4 runs (105 atoms, 1 k-point): from 51 s (charged cell) to 1.7 min (spin-polarised) on 4 vCPUs (Intel Xeon), summing to 4.6 min.", "Its runs, timed or not, include those on the perfect crystal, and any on an element, but not those behind its hull of competing phases."]}}